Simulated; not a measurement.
{"formula": "RbAuH2F8", "space_group": "C2/m", "property": "orbital make-up of the electronic states", "method": {"name": "r²SCAN+rVV10, with Löwdin's projections of the states", "program": "our DFT code", "known_error": "In our tests on 61 crystals, our DFT code and VASP agreed within 0.05 eV on a centre and 1 point on a share nine times in ten, but another choice of orbitals often changes a share by 10 to 60% of itself, and typically moves a centre by 0.1 eV, or by 0.3 for an early metal's d and 0.7 for a metal's p."}, "notes": ["Our DFT code projects the states on free atoms' orbitals, made orthogonal by Löwdin's method, and our own script averages over energy, so counts and shares are approximate.", "A shell's centre is the mean energy of the middle 80% of its filled states, over all its element's atoms, and its marks are the means around their 10% and 90% points. Its count includes its share of the bonds, so a formally empty shell has one too.", "What a shell has below the lowest energy that is counted, as in the 2s bands of N, O and F, is left out, so its count can be short.", "Energies are from the valence-band top, and states are counted down to −12 eV, or −17 for Rb 4p. A shell may have gaps between its marks, so its centre is a mean and needn't be a level. Weight in a distant band can pull a mark far out, and the centre too.", "The shares of the highest filled and the lowest empty state are means over any states that are degenerate with them. Those within 0.3 eV can differ, since a flatter band nearby can outweigh that state.", "The rest of the states lies in shells that aren't named, such as most elements' outer s, or in no orbital, as between the atoms. Most metals' empty p shells aren't projected on, so their neighbours' counts and shares take in part of that weight.", "These states are calculated without spin–orbit coupling, which would split Au 5d and Rb 4p.", "The remaining notes are on the crystal's structure and ground state.", "In our tests on compounds of Rh, Ir, Pd, Pt or Au with oxygen or a halogen, the gap in r²SCAN+rVV10 was typically 30 to 50% narrower than HSE06's, which may itself be too wide."], "caution": "The crystal's structure or ground state is in some doubt; see the notes after the results.", "structure": {"cell": {"a": 8.299, "b": 5.398, "c": 7.826, "beta": 102.18}, "sites": [["Rb", "2a", 0, 0, 0], ["Au", "2c", 0, 0, 0.5], ["H", "4i", 0.3123, 0, 0.7596], ["F", "4i", 0.2355, 0, 0.5436], ["F", "4i", 0.3262, 0, 0.8832], ["F", "8j", 0.0143, 0.2431, 0.6795]], "relaxed_in": "r²SCAN+rVV10", "starting_structure": "a calculated one from the Alexandria database"}, "values": {"filled_shells": {"Rb 4p": {"electrons_per_atom": 6.0, "centre_eV": -6.7, "lower_mark_eV": -6.9, "upper_mark_eV": -6.1}, "Au 5d": {"electrons_per_atom": 7.9, "centre_eV": -5.05, "lower_mark_eV": -6.7, "upper_mark_eV": -0.4}, "H 1s": {"electrons_per_atom": 0.3, "centre_eV": -5.48, "lower_mark_eV": -6.4, "upper_mark_eV": -4.6}, "F 2p": {"electrons_per_atom": 5.5, "centre_eV": -2.25, "lower_mark_eV": -5.6, "upper_mark_eV": -0.7}}, "shares_within_0.3_eV_of_the_valence_band_top_percent": {"F 2p": 74, "Au 5d": 24, "the rest": 1}, "shares_within_0.3_eV_of_the_conduction_band_bottom_percent": {"F 2p": 55, "Au 5d": 41, "the rest": 3}, "shares_of_the_highest_filled_state_percent": {"F 2p": 77, "Au 5d": 23, "the rest": 1}, "shares_of_the_lowest_empty_state_percent": {"F 2p": 54, "Au 5d": 42, "the rest": 4}}, "ground_state": {"method": "r²SCAN+rVV10", "program": "our DFT code", "energy_above_hull_meV_per_atom": 38, "magnetic_order": "none"}, "notes_on_the_results": {"notes": ["The highest energy at which Rb 4p holds most of the states is −6.62 eV, with no empty range between that and the next filled states.", "The remaining notes are on the crystal's structure and ground state.", "The crystal's relaxation began in space group P-1 with 12 atoms in the primitive cell, and ended within 0.03 Å of the higher symmetry of space group C2/m.", "The crystal's strongest bonds, judged by their lengths, formed layers before its relaxation, and now form a three-dimensional network."]}, "run_times": {"this_property": ["Our DFT code, r²SCAN+rVV10 single point with density of states (12 atoms, 144 k-points, 1,352-point k-mesh for the density of states): 52 s on 16 vCPUs (Intel Xeon)."]}}